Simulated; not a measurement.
{"formula": "Hf2ON2", "space_group": "I4/mmm", "property": "point defect", "of": {"defect": "S on N's site"}, "method": {"name": "r²SCAN supercell at one k-point, searched from several starting structures in PBEsol, relaxed in VASP, given its energies by single points in our DFT code, corrected for its size, and set against HSE06's band edges", "program": "VASP 6.6.1 for the supercells' structures, with our DFT code for their energies, our DFT code for the band edges and the permittivity, and pydefect 0.10.1 for the correction", "known_error": "Twenty donors' levels were 0.15 eV from measured ones on average, but the seven deeper than 0.1 eV were 0.4 off and the worst 1.4; formation energies were 0.5 eV off for Schottky and Frenkel pairs, nearly all in halides, and a like calculation of neutral oxygen vacancies was 0.8 eV off. All those tests but the oxygen vacancies' had VASP's energies for the supercells, and not our DFT code's. The cells weren't relaxed again in our DFT code, which would usually change the energies only slightly. A capture's relaxation and emission peak are more sensitive to that."}, "notes": ["Charges from +1 to −1 were calculated, in a supercell of 60 atoms whose images lie 10.9 Å apart. There, at one mean-value k-point, away from Γ, VASP relaxed eight defect structures with PBEsol, and then, with r²SCAN, the best at each charge that the defect held. A relaxation stops, often at its first step in the second functional, once it is predicted to gain under 4 meV more in the first or 8 meV in the second, and that gain is counted. One that runs out of steps may have up to 50 meV left. The size correction (after Kumagai and Oba) uses a static permittivity of 6.4 to 15.0 by axis.", "N₂ and O₂ are taken as no richer than at 1000 K and 1 bar, and all else is at 0 K.", "The remaining notes are on the crystal's structure and ground state.", "The gap in r²SCAN is typically 20 to 30% too narrow, by our tests."], "caution": "Some of these results are doubtful; see the notes after them.", "structure": {"cell": {"a": 3.991, "c": 10.852}, "sites": [["Hf", "4e", 0, 0, 0.179], ["O", "2a", 0, 0, 0], ["N", "4d", 0, 0.5, 0.25]], "relaxed_in": "r²SCAN", "starting_structure": "a calculated one from the Open Quantum Materials Database"}, "values": {"host_band_gap_eV": 3.02, "stable_charges": [1, 0, -1], "transition_levels": [{"charges": "+1/0", "above_valence_band_eV": 2.17, "below_conduction_band_eV": 0.85}, {"charges": "0/-1", "above_valence_band_eV": 2.39, "below_conduction_band_eV": 0.64}], "formation_energy_with_fermi_level_at_valence_band_top_eV": {"+1": 1.21, "0": 3.38, "-1": 5.77}, "formation_energy_with_fermi_level_in_mid_gap_eV": 2.72, "growth_for_these_energies": {"favours_the_defect": "most", "chemical_potentials_from_elements_at_0_K_eV": {"S": -2.24, "N": -1.5}, "in_equilibrium_with": ["the phases into which the crystal would decompose, in its place", "solid Hf₃O₃N₂ from our own calculations", "solid Hf₇N₈ from OQMD", "solid Hf₂N₂S (structure by analogy)"]}, "unpaired_electrons": {"+1": 0, "0": 1, "-1": 0}, "capture_of_a_carrier": {"charge_before": 0, "captures": "hole", "zero_phonon_line_eV": 2.17, "relaxation_energy_eV": 1.13, "mean_phonon_energy_meV": null, "huang_rhys_factor": null, "classical_barrier_to_nonradiative_capture_eV": null, "emission_peak_if_radiative_eV": 1.04, "emission_width_at_300_K_eV": 0.61}}, "ground_state": {"method": "r²SCAN", "program": "our DFT code", "energy_above_hull_meV_per_atom": 46, "magnetic_order": "none"}, "notes_on_the_results": {"notes": ["Aligned by the mean electrostatic potential, HSE06's valence-band top lies 0.43 eV below r²SCAN's, and its conduction-band bottom 0.21 eV above r²SCAN's, whose gap is 2.38 eV with the supercell's settings. These values leave out spin–orbit coupling, which hardly changes the ground state's gap. Unless it is said below, a deep level stays put while those edges move, so its depth changes by that edge's shift.", "The formation energies and levels are from single points in our DFT code with r²SCAN, at the same k-point, on the structures that VASP relaxed: the perfect cell's and the defect's at charges of +1, 0 and −1. The elements' energies are our DFT code's too, as the chemical potentials are. The structures, the spins, the orbitals that decide which states count and the relaxation that follows a capture are VASP's. So are r²SCAN's own gap and band edges above.", "At a charge of +1, it has 4 Hf at 2.39 Å and 4 N at 2.85 Å, where N had 4 Hf at 2.14 Å and 4 N at 2.82 Å. At a charge of 0, with one unpaired electron and 57% of the atoms' spin on two Hf and one S, it has 3 Hf at 2.56 to 3.12 Å and 2 O at 2.96 Å, where N had 4 Hf at 2.14 Å (of which 2 Hf are now 3.35 to 3.93 Å away), and lies 2.3 Å off the site, and 2 O atoms have moved 0.9 Å away from the defect's site. At a charge of −1, it has 4 Hf at 2.66 to 2.92 Å, 2 O at 2.94 Å and 1 N at 3.09 Å, where N had 4 Hf at 2.14 Å (of which 2 Hf are now 3.55 to 4.22 Å away), and lies 2.6 Å off the site, and 2 O atoms have moved 0.8 Å away from the defect's site.", "These energies put the crystal 43 meV per atom above its competing phases of other formulas, so it is taken as level with them, which narrows the chemical potentials' range or fixes them.", "At a charge of 0 the defect can capture a hole from the valence-band top, which frees 2.17 eV. The atoms then rearrange, by 14.8 amu^½ Å in mass-weighted distance, and give 1.13 eV to phonons, so the emission peaks at 1.04 eV. Of that relaxation, 0.14 eV is the correction for the cell's size, mostly for the ions' polarisation beyond it. The motion and its forces are only those within the cell. An atom moves by 1.5 Å or more, so that distance is too long if a like site lies nearer. By the forces that set off that motion, the phonons' mean energy is 33 meV, and so the Huang–Rhys factor is 34. That makes the band 0.46 eV wide at half its height in the cold, and 0.61 eV at 300 K. The two states' parabolas cross 0.24 eV up, which is the classical barrier to capture without light. Any error in HSE06's gap passes into these energies. One pair of parabolas doesn't describe so long a move, so the phonons' energy, the Huang–Rhys factor and the barrier can't be trusted. In our tests in GaN, this method's emission peaks were 0.15 to 0.9 eV too low.", "At a charge of −1 the extra electrons spread widely from each of the search's usual starting structures that settled in PBEsol, whose conduction band lies too low. So three distorted starting structures were relaxed again at a k-point where that band lies 0.53 eV higher. The lowest structure that kept those electrons localised was relaxed in r²SCAN at the usual k-point, and kept them there too.", "The charge 0 is stable by only 0.11 eV, which is within this method's error, so it may not be stable at all. At a charge of 0 and −1 it has moved so far that it is really an interstitial beside a vacancy. Only the nearest neighbours are listed, so longer bonds may be left out. HSE06 often makes so wide a gap too narrow, by a few tenths of an eV or, in the widest, by over 2 eV, so levels may lie further from one edge or both than is given, and one just inside the true gap may be missed. The edges' error also passes into the formation energies of charged states, and of those with a shallow or localised carrier.", "The remaining notes are on the crystal's structure and ground state.", "The crystal's relaxation began in space group C2/m with 5 atoms in the primitive cell, and ended within 0.03 Å of the higher symmetry of space group I4/mmm.", "The crystal lies 46 meV per atom above another structure of this formula, one from the Materials Project in space group P1."]}, "run_times": {"this_property": ["Our DFT code, r²SCAN single point, 6 runs: from 4 s (5 atoms, 128 k-points) to 1.8 min (60 atoms, 1 k-point, charged cell) on 4 vCPUs, summing to 4.1 min.", "Our DFT code, HSE06 single point with band energies (5 atoms, 128 k-points, bands at 5 k-points): 42 s on 16 vCPUs (AMD EPYC).", "Our DFT code, r²SCAN single point with band energies (5 atoms, 243 k-points, bands at 4 k-points): 5 s on 4 vCPUs (AMD EPYC).", "Our DFT code, r²SCAN DFPT Γ-point phonons, permittivity and Born charges with their ground state (5 atoms, 192 k-points, 768-point k-mesh for the field's response in a reduced basis, 2,160-point k-mesh for the sum of the electric susceptibility): 2.3 min on 16 vCPUs (AMD EPYC).", "pydefect, finite-size charge corrections, 11 runs: 2 to 4 s each on 4 vCPUs, summing to 29 s.", "Its runs, timed or not, include those on the perfect crystal, and any on an element, but not those behind its hull of competing phases."]}}